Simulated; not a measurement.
{"formula": "Zr6P2S", "space_group": "C2/m", "property": "optical response and colour of a metal", "method": {"name": "r²SCAN", "program": "dft", "known_error": "In our tests on 21 metals, its reflectance near 633 nm missed the measured one by 4 percentage points in the median, but by 19 to 28 in copper, TiN and AuAl₂, and in an earlier test by 38 in VN."}, "notes": ["The spectrum is that of independent particles, without local fields or spin–orbit coupling. The free electrons' damping isn't calculated, but taken as 0.1 eV. The transitions between bands are smeared by 0.1 eV, and their lifetimes, which would smooth peaks and dips, are left out.", "A reflectance is a flat surface's at normal incidence, and the colour is that of its mirror reflection in daylight. They and ε are means over polarisations. The film is free-standing and has that mean ε, and the sunlight is AM1.5G. The sphere is far smaller than the wavelength, and a value for a range is a mean over photon energy.", "The lowest plasmon is taken as the first energy at which ε₁ rises through zero with an ε₂ under 2, or under 5 if that zero is sharp. The strongest peak of energy loss can lie far higher. Over 8 eV ε₁ often grazes zero, so the plasmon can be many eV wide, and another zero could have counted. Its energy hasn't been tested against measurement."], "values": {"unscreened_plasma_energy_of_free_electrons_eV": 2.86, "least_unscreened_plasma_energy_over_polarisations_eV": 2.6, "polarisation_of_plasmon_and_onset": "in the direction in which the crystal conducts best", "lowest_plasmon_eV": 18.47, "interband_onset_eV": null, "reflectance_percent": {"450 nm": 49, "550 nm": 50, "633 nm": 52, "650 nm": 53}, "permittivity_at_633_nm": {"ε1": 0.81, "ε2": 19}, "interband_ε2": {"0.5 eV": 49, "0.75 eV": 39, "1 eV": 37, "1.25 eV": 34, "1.5 eV": 27, "2 eV": 19, "3 eV": 13, "5 eV": 9.6}, "colour_CIELAB": {"L*": 76, "a*": 1, "b*": 2, "C*": 2}, "sunlight_absorbed_by_an_opaque_piece_percent": 45, "daylight_through_a_10_nm_film_percent": 25, "width_of_hyperbolic_range_eV": 0.0, "absorption_of_a_small_sphere_in_water_um2_per_um3": {"400 to 700 nm": 15, "700 to 1350 nm": 4.8}, "mean_interband_ε2_from_800_to_2500_nm": 36}, "structure": {"cell": {"a": 11.503, "b": 3.587, "c": 8.482, "beta": 91.32}, "sites": [["Zr", "4i", 0.0669, 0, 0.7226], ["Zr", "4i", 0.3503, 0, 0.94], ["Zr", "4i", 0.3543, 0, 0.5633], ["P", "4i", 0.26, 0, 0.2559], ["S", "2a", 0, 0, 0]], "relaxed_in": "r²SCAN", "starting_structure": "a calculated one from the Alexandria database"}, "ground_state": {"method": "r²SCAN", "program": "dft", "energy_above_hull_meV_per_atom": 51, "magnetic_order": "none"}, "notes_on_the_results": {"notes": ["The free electrons' plasma energy is 2.86 eV (3.1 along b, 2.8 at 34° from a and 2.6 at 36° from c). The plasmon is given for light polarised in the direction in which the crystal conducts best. That polarisation's ε₁ first rises through zero at 0.67 eV, but with an ε₂ of 43 that is too damped to count as a plasmon. The lowest zero that is sharp, or has little loss, is the plasmon at 18.47 eV.", "For light polarised in the direction in which the crystal conducts best, the ε₂ of the transitions between bands is already over 1 at 0.3 eV, the lowest energy that is looked at, so no onset is given. A clear window, in which it stays under 1 just above the plasmon, is looked for only where the plasmon lies under 5 eV.", "At 633 nm, by axis, ε is −0.25 + 21i along b, 0.08 + 20i at 12° from a and 2.6 + 17i at 11° from c. Depending on the polarisation, the reflectance runs from 48 to 55%, a contrast of 6 points by the unrounded values.", "The absorption of a small sphere of it in water has no strong, clear peak between 0.5 and 5 eV, but rises to 48 μm² per μm³ by 5 eV. The sphere's plasmon needs ε₁ near −3.5 and a small ε₂.", "From 1.78 eV to 3.59 eV, ε₁ is negative for one polarisation and positive for another, and that is the widest of several such stretches. But to count as hyperbolic it has to be larger in size than ε₂ in both, and no such range is 0.05 eV wide. Within that stretch it comes nearest at 2.96 eV, where ε is −1.9 + 13i along b and 1.2 + 13i at 31° from a."]}, "run_times": {"this_property": ["r²SCAN single point with independent-particle optics (9 atoms, 400 k-points, 126 bands, k·p interpolation between the k-points): 43 s on 16 vCPUs (AMD EPYC)."]}}